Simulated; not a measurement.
{"defect": "interstitial H", "place": "3.7 Å into the Si from interface 1, the upper (001) face of Si under HfSiO₄", "stack": "HfSiO₄ on Si(001)", "series": ["interstitial H in a stack of HfSiO₄ on Si(001), by its depth at interface 1, the upper (001) face of Si under HfSiO₄"], "model": "The clean cell has 234 atoms and is 10.9 × 10.9 Å in the plane. It repeats 17 Å of Si and 16 Å of amorphous HfSiO₄, with no vacuum. The cell is a periodic stack of 17 Å of Si(001), at its own r²SCAN lattice in the plane, and 16 Å of amorphous HfSiO₄, of about 5.5 g/cm³. The channel's two faces have 24 Si–O and 4 Si–H bonds, and 2 Si–Si between their own atoms. The film has just enough oxygen to close every shell. The learned potentials NEP89 and PET-MAD melted the film and cooled it over about 160 ps, with restraints that kept the faces' chosen bonds, the layers and a small dipole, and kept it from crystallising. It was chosen from several such quenches for a clean gap and a weak field in the channel, in r²SCAN. r²SCAN made and undid 24 defects in it, to let it settle, and relaxed its atoms and its period. A real interface has many local structures, and this is only one model.", "method": "Plane-wave PAW DFT in our DFT code, with waves that fade out about a cutoff of 510 eV and end at 561, the one k-point (¼, ¼, ¼) and 0.01 eV of Gaussian smearing. The meta-GGA r²SCAN and the screened hybrid HSE06 each relaxed all the atoms, at a fixed lattice. The learned potential PET-MAD, which knows no charge, relaxed 66 starts near this site and proposed 24 forms. Rough neutral single points, and then the relaxed states' orbitals, suggested which charges could be stable with the Fermi level between about -0.3 and 1.4 eV on HSE06's scale below. No charge past ±4 was tried, nor past ±2 in a cell that differs from the clean one only by an O atom or an added H. r²SCAN relaxed the likeliest forms, and some that were built by rule, with the charge +1, 0 or −1. In each charge that it held, it also relaxed any new form among the lowest two that another learned potential found from those forms and 32 or more distortions. That search had two rounds, whose starts and forms are counted together, repeats included. The second had more and other distortions, and handed up to twice as many forms to r²SCAN. HSE06 relaxed the lowest of them and further starts, with the charge +1, 0 or −1. Each charge's lowest state was then solved again, in every functional, with a free spin and a search for lower electronic states. A charge counts only if it stays at the defect. Its periodic images are removed by this study's own solution of Komsa and Pasquarello's model, with a Gaussian charge and a fitted dipole between layers of calculated permittivity, lined up at the far atoms. As a check, HSE06 relaxed each state again in a cell of twice the area, without that search. A layer's band edges are calculated apart, in the same functional on a k-mesh, and lined up by the potential at its inner atoms. They are the bulk material's, and lack a thin layer's confinement, though a monolayer's are those of the lone sheet. A crystal's have r²SCAN's shift from spin–orbit coupling, which nothing else has, and a glass's lie in the tails of its bands. No energy has vibrations or temperature.", "known_errors": "Against 10 measured levels of dangling bonds at Si and SiC under SiO₂, HSE06 was 0.58 eV off on average (28% of the gap). That failed our check, as it did no better between like cases than predicting no change. On Si its +1/0 levels were on average 0.31 eV too low (28%), and its 0/−1 levels 0.13 eV too high (12%). On SiC those of a C adatom over a second-layer C, which may not be the measured centre, were 2.01 eV too high (62%). Against 46 measured levels of main-group defects in bulk crystals, placed in the middle of such stacks' channels, HSE06 gave a value for 43, and was 0.13 eV off on average (7% of the gap). That missed our marks, but beat predicting no change between like cases. Against 24 measured levels of transition metals placed likewise, HSE06 was 0.18 eV off on average (13% of the gap). That passed our check. Against 9 measured levels in insulators, which are less surely assigned, HSE06 gave a value for 7, and was 0.54 eV off on average (8% of the insulator's calculated gap), mostly too low. That missed our marks, but beat predicting no change between like cases. Against 36 measured valence offsets at insulators, HSE06 was 0.73 eV off on average (36% of their size), mostly too low. That missed our marks, but beat predicting no change between like cases. HSE06's isotropic hyperfine couplings were a median of 22% from 9 measured ones. That missed our marks, but beat predicting no change between like cases. A 4×4 k-mesh moved r²SCAN's formation energies of seven defects by up to 0.03 eV (about 1%) in a stack on Si that is 12 Å wide, and a Si vacancy's by 0.18 eV (about 5%) in one of 11 Å. The search for forms had one round unless the method says two, and it can miss a lower one, above all in a glass. After one round, a harder search put some charge over 0.1 eV lower in r²SCAN in 18 of 70 random defects, by 0.55 eV on average (19% of those formation energies) and up to 1.3. After two, a third round did so in 8 of 50 others, by 0.47 eV on average (23% of those formation energies) and up to 1.0. A state with fewer than two unpaired electrons had our DFT code's light search for lower electronic states, and its standard one lowered none of 180 such states. In 139 defects, VASP's r²SCAN levels on the same structures differed by 0.02 eV on average (0.8% of the first layer's HSE06 gap).", "notes": ["In charge +1 it lies 2.5 Å into the Si from interface 1, the upper (001) face of Si under HfSiO₄.", "In charge −1 it lies 1.6 Å into the Si from interface 1, the upper (001) face of Si under HfSiO₄.", "At a level outside the gap of Si, one of the two charges would in time give its carrier to those bands. It stays at the defect here, since this thin cell's gap is wider or its own atoms hold it."], "conventions": "Edges, levels and orbitals count from each functional's own valence edge of Si, where that layer comes nearest to the defect. A formation energy has the Fermi level there, and exchanges atoms with H₂ molecules. Atoms keep their numbers in the clean stack. The near atoms' places count from the defect's centre, with z across the layers. Each is at its periodic image nearest that, so a bond may cross the cell's edge. An IAO charge is an atom's charge in our DFT code's intrinsic atomic orbitals. A distortion includes any shift of whole layers against each other, which so small a cell can exaggerate.", "band_edges_eV": {"HSE06": {"Si": {"valence": 0.0, "conduction": 1.13}, "amorphous HfSiO₄": {"valence": -2.8, "conduction": 3.1}}, "HISS": {"Si": {"valence": 0.0, "conduction": 1.41}, "amorphous HfSiO₄": {"valence": -3.2, "conduction": 3.53}}, "TASK": {"Si": {"valence": 0.0, "conduction": 1.0}, "amorphous HfSiO₄": {"valence": -2.55, "conduction": 3.17}}, "r²SCAN": {"Si": {"valence": 0.0, "conduction": 0.76}, "amorphous HfSiO₄": {"valence": -2.25, "conduction": 2.5}}, "G₀W₀ from HSE06, in the bulk crystal, on HSE06's scale, with no like correction to the defect's levels": {"known_error": "G₀W₀'s edges aren't shown to be better than the hybrids'. It has no vertex terms or vibrations, its gap of Si is 1.41 eV, or 26% over the 1.12 measured at room temperature, and a start from r²SCAN made seven crystals' gaps 6 to 15% narrower.", "Si": {"valence": -0.55, "conduction": 0.86}}}, "lowest held charges as the Fermi level rises through the gap of Si": {"HSE06": ["+1", "−1"], "HISS": ["+1", "−1"], "TASK": ["+1", "−1"], "r²SCAN": ["+1", "−1"]}, "charge_transition_levels": [{"charges": "+1/0", "eV": {"HSE06": 0.7, "HISS": 0.96, "TASK": 0.52, "r²SCAN": 0.41}, "against Si": {"in the gap": ["HSE06", "HISS", "TASK", "r²SCAN"]}, "in_HSE06": {"both_charges_can_be_the_lowest": false, "mass_weighted_distortion_angstrom_root_u": 6.0, "note": "The two charges differ in their bonds, so the distortion and any relaxation energy include that rebonding, which may have a barrier.", "from the edges of Si, eV": {"over_valence": 0.7, "under_conduction": 0.43}, "from the edges of amorphous HfSiO₄, eV": {"over_valence": 3.49, "under_conduction": 2.4}, "at the fixed atoms of charge +1": {"vertical_level_eV": 1.11, "relaxation_energy_eV": 0.41}, "at the fixed atoms of charge 0": {"vertical_level_eV": 0.46, "relaxation_energy_eV": 0.24}, "eV in a cell of twice the area": 0.79}}, {"charges": "+1/−1", "eV": {"HSE06": 0.34, "HISS": 0.59, "TASK": 0.16, "r²SCAN": 0.13}, "against Si": {"in the gap": ["HSE06", "HISS", "TASK", "r²SCAN"]}, "in_HSE06": {"both_charges_can_be_the_lowest": true, "mass_weighted_distortion_angstrom_root_u": 5.9, "note": "The two charges differ in their bonds, so the distortion and any relaxation energy include that rebonding, which may have a barrier.", "from the edges of Si, eV": {"over_valence": 0.34, "under_conduction": 0.79}, "from the edges of amorphous HfSiO₄, eV": {"over_valence": 3.13, "under_conduction": 2.77}, "eV in a cell of twice the area": 0.38}}, {"charges": "0/−1", "eV": {"HSE06": -0.02, "HISS": 0.22, "TASK": -0.2, "r²SCAN": -0.14}, "against Si": {"under the valence edge": ["HSE06", "TASK", "r²SCAN"], "in the gap": ["HISS"]}, "in_HSE06": {"both_charges_can_be_the_lowest": false, "mass_weighted_distortion_angstrom_root_u": 6.4, "note": "The two charges differ in their bonds, so the distortion and any relaxation energy include that rebonding, which may have a barrier.", "from the edges of Si, eV": {"over_valence": -0.02, "under_conduction": 1.15}, "from the edges of amorphous HfSiO₄, eV": {"over_valence": 2.77, "under_conduction": 3.13}, "eV in a cell of twice the area": -0.04}}], "U = E(q+1) + E(q−1) − 2E(q), in eV, by q": {"0": {"HSE06": -0.72, "HISS": -0.74, "TASK": -0.73, "r²SCAN": -0.55}}, "charge_states": [{"charge": "+1", "formation_energy_eV": {"HSE06": 0.8, "HISS": 0.61, "r²SCAN": 0.99}, "in_HSE06": {"net_spin_moment_mu_B": 0, "atoms": [{"atom": "H235", "bonds_angstrom": {"Si95": 1.604, "Si87": 1.63}, "bond_angles_degrees": [161.4], "iao_charge": -0.12}, {"atom": "Si87", "bonds_angstrom": {"H235": 1.63, "Si76": 2.329, "Si92": 2.335, "Si79": 2.347}, "bond_angles_degrees": [96.9, 100.1, 106.2, 114.7, 115.7, 118.9], "iao_charge": 0.21, "iao_charge_in_the_clean_stack": -0.01}, {"atom": "Si95", "bonds_angstrom": {"H235": 1.604, "Si101": 2.383, "Si86": 2.407, "Si104": 2.454}, "bond_angles_degrees": [89.4, 89.5, 96.0, 113.7, 117.9, 128.1], "iao_charge": 0.09, "iao_charge_in_the_clean_stack": -0.12}], "new_bonds_angstrom": {"Si87–H235": 1.63, "Si95–H235": 1.6}, "broken_bonds_angstrom": {"Si87–Si95": 3.19}, "largest_move_of_a_host_atom_angstrom": {"within 5 Å": 0.42, "beyond": 0.1}, "included_correction_for_periodic_images_eV": 0.04, "near_atoms_angstrom": {"Si87": [-0.96, 0.51, 0.33], "Si79": [0.63, -0.73, -0.87], "H235": [-0.12, 1.57, 1.23], "Si88": [1.97, -2.11, 0.47], "Si92": [-2.09, -0.66, 2.01], "Si72": [2.0, 0.7, -2.16], "Si76": [-2.13, 2.07, -0.94], "Si71": [-0.77, -2.06, -2.2], "Si95": [0.86, 2.18, 2.34], "Si103": [-0.26, -1.59, 3.12], "Si104": [1.49, 0.03, 3.34], "Si96": [3.22, -0.69, 1.84], "Si80": [3.35, 2.05, -0.77], "Si86": [2.01, 3.41, 0.62], "Si93": [0.72, -3.42, 2.02], "Si74": [-2.06, -3.39, -0.75], "Si84": [-3.44, -2.05, 0.62], "Si101": [-0.98, 3.36, 3.29]}}, "change of HSE06's formation energy in a cell of twice the area, eV": -0.01, "higher_forms_without_the_electronic_search": {"r²SCAN": [{"eV_higher": 0.09, "net_spin_moment_mu_B": 0, "new_bonds_angstrom": {"Si69–H235": 1.6, "Si77–H235": 1.59}, "broken_bonds_angstrom": {"Si69–Si77": 3.16}}]}}, {"charge": "0", "formation_energy_eV": {"HSE06": 1.5, "HISS": 1.57, "r²SCAN": 1.4}, "in_HSE06": {"net_spin_moment_mu_B": 1, "atoms": [{"atom": "H235", "bonds_angstrom": {"Si79": 1.583, "Si87": 1.717}, "bond_angles_degrees": [170.9], "iao_charge": -0.11}, {"atom": "Si87", "bonds_angstrom": {"H235": 1.717, "Si76": 2.304, "Si92": 2.328, "Si95": 2.351}, "bond_angles_degrees": [94.7, 97.8, 99.7, 110.6, 119.9, 124.4], "iao_charge": 0.01, "iao_charge_in_the_clean_stack": -0.01}, {"atom": "Si79", "bonds_angstrom": {"H235": 1.583, "Si88": 2.308, "Si71": 2.319, "Si72": 2.338}, "bond_angles_degrees": [100.1, 102.6, 106.3, 113.9, 114.5, 116.8], "iao_charge": 0.1, "iao_charge_in_the_clean_stack": 0.01}], "new_bonds_angstrom": {"Si79–H235": 1.58, "Si87–H235": 1.72}, "broken_bonds_angstrom": {"Si79–Si87": 3.29}, "largest_move_of_a_host_atom_angstrom": {"within 5 Å": 0.54, "beyond": 0.09}, "hirshfeld_spins": {"Si87": 0.26, "Si79": 0.14, "Si100": 0.06, "Si101": 0.04}, "hyperfine_couplings_MHz": [{"atom": "Si87", "isotope": "Si-29", "isotropic": -124.8, "principal_values": [-202.3, -86.2, -86.0]}, {"atom": "Si79", "isotope": "Si-29", "isotropic": -145.8, "principal_values": [-192.1, -122.8, -122.5]}, {"atom": "Si82", "isotope": "Si-29", "isotropic": -70.3, "principal_values": [-71.4, -71.0, -68.5]}, {"atom": "H235", "isotope": "H-1", "isotropic": -48.4, "principal_values": [-62.6, -62.6, -19.9]}], "localised_orbitals": [{"eV": 0.53, "spin": "up", "filling": 1.0, "share_on_the_near_atoms": 0.6, "largest_shares": {"Si87": 0.22, "Si79": 0.1, "H235": 0.09, "Si100": 0.05}}], "included_correction_for_periodic_images_eV": 0.0, "near_atoms_angstrom": {"H235": [0.0, 0.0, 0.0], "Si79": [0.82, -0.9, -1.02], "Si87": [-1.02, 1.06, 0.88], "Si92": [-2.09, -0.64, 2.06], "Si88": [2.04, -2.17, 0.47], "Si95": [0.64, 2.07, 2.21], "Si76": [-2.1, 2.11, -0.86], "Si72": [2.07, 0.68, -2.2], "Si71": [-0.75, -2.11, -2.22], "Si103": [-0.25, -1.62, 3.12], "Si104": [1.44, 0.05, 3.31], "Si96": [3.2, -0.67, 1.85], "Si86": [1.95, 3.36, 0.64], "Si80": [3.35, 2.05, -0.76], "Si84": [-3.41, -2.02, 0.63], "Si74": [-2.05, -3.39, -0.73], "Si93": [0.73, -3.43, 1.99]}}, "change of HSE06's formation energy in a cell of twice the area, eV": 0.08, "higher_forms_without_the_electronic_search": {"HSE06": [{"eV_higher": 0.07, "net_spin_moment_mu_B": 1, "new_bonds_angstrom": {"Si87–H235": 1.54}, "broken_bonds_angstrom": {"Si87–Si95": 3.49}}], "r²SCAN": [{"eV_higher": 0.06, "net_spin_moment_mu_B": 1, "new_bonds_angstrom": {"Si87–H235": 1.55}, "broken_bonds_angstrom": {"Si87–Si95": 3.47}}, {"eV_higher": 0.26, "net_spin_moment_mu_B": 1, "new_bonds_angstrom": {"Si76–H235": 1.61, "Si87–H235": 1.63}, "broken_bonds_angstrom": {"Si76–Si87": 3.24}}, {"eV_higher": 0.38, "net_spin_moment_mu_B": 1, "new_bonds_angstrom": {"Si72–H235": 1.66, "Si79–H235": 1.61}, "broken_bonds_angstrom": {"Si72–Si79": 3.27}}, {"eV_higher": 0.42, "net_spin_moment_mu_B": 1, "new_bonds_angstrom": {"Si79–H235": 1.78, "Si87–H235": 1.77}}, {"eV_higher": 0.46, "net_spin_moment_mu_B": 1, "new_bonds_angstrom": {"Si77–H235": 1.62}}]}}, {"charge": "−1", "formation_energy_eV": {"HSE06": 1.48, "HISS": 1.79, "r²SCAN": 1.26}, "in_HSE06": {"net_spin_moment_mu_B": 0, "atoms": [{"atom": "H235", "bonds_angstrom": {"Si100": 1.632}, "iao_charge": -0.23}], "new_bonds_angstrom": {"Si100–H235": 1.63}, "largest_move_of_a_host_atom_angstrom": {"within 5 Å": 0.31, "beyond": 0.13}, "included_correction_for_periodic_images_eV": 0.03, "near_atoms_angstrom": {"Si87": [-0.71, 0.71, 0.57], "Si79": [0.6, -0.68, -0.83], "Si92": [-2.03, -0.63, 1.98], "Si88": [1.95, -2.11, 0.45], "Si95": [0.6, 1.98, 2.12], "Si72": [1.99, 0.68, -2.16], "Si76": [-2.07, 2.05, -0.81], "Si71": [-0.76, -2.04, -2.17], "Si103": [-0.27, -1.64, 3.13], "Si104": [1.43, 0.04, 3.31], "H235": [-2.12, 2.03, 2.1], "Si96": [3.17, -0.68, 1.83], "Si86": [1.94, 3.35, 0.65], "Si80": [3.33, 2.05, -0.77], "Si84": [-3.41, -2.03, 0.64], "Si93": [0.71, -3.43, 1.99], "Si74": [-2.07, -3.39, -0.74], "Si100": [-2.99, 1.18, 3.18]}}, "change of HSE06's formation energy in a cell of twice the area, eV": 0.06, "higher_forms_without_the_electronic_search": {"r²SCAN": [{"eV_higher": 0.87, "net_spin_moment_mu_B": 0, "new_bonds_angstrom": {"Si77–H235": 1.62}}, {"eV_higher": 0.9, "net_spin_moment_mu_B": 0, "new_bonds_angstrom": {"Si79–H235": 1.72}}, {"eV_higher": 1.02, "net_spin_moment_mu_B": 0, "new_bonds_angstrom": {"Si76–H235": 1.67}}, {"eV_higher": 1.12, "net_spin_moment_mu_B": 0, "new_bonds_angstrom": {"Si95–H235": 1.77}}]}}], "agreement_of_the_functionals": {"formation_energies_of_one_sign": "3 of 3"}, "run_times": ["r²SCAN relaxation in our DFT code (234 atoms): 97 s on 16 vCPUs (AMD EPYC).", "search of the defect's forms with the learned potential PET-MAD, 2 runs (235 atoms): 269 to 327 s each on 16 vCPUs (Intel Xeon).", "r²SCAN single point with a search for lower states in our DFT code (234 atoms): 191 s on 16 vCPUs (AMD EPYC).", "r²SCAN rough single points on the proposed forms in our DFT code, 4 runs (235 atoms): 91 to 225 s each on 16 vCPUs (AMD EPYC, AMD EPYC 9755, Intel Xeon).", "r²SCAN relaxation in our DFT code, 31 runs (235 atoms): 11 to 30 s each on one H100.", "relaxations with a learned potential, and not DFT, 6 runs (235 atoms): 3 to 10 s each on one shared H100.", "r²SCAN single point with a search for lower states in our DFT code, 4 runs (235 atoms): 14 to 15 s each on one H100.", "HSE06 relaxation in our DFT code (234 atoms): 419 s on 16 vCPUs (AMD EPYC).", "HSE06 single point with a search for lower states in our DFT code (234 atoms): 46 s on one H200.", "HSE06 relaxation in our DFT code, 10 runs (235 to 469 atoms): 17 to 81 s each on one H100.", "HSE06 single point with a search for lower states in our DFT code, 5 runs (235 atoms): 44 to 48 s each on one H100.", "HISS single point with a search for lower states in our DFT code, 4 runs (234 to 235 atoms): 58 to 94 s each on one H100.", "TASK single point with a search for lower states in our DFT code, 3 runs (235 atoms): 15 s each on one H100.", "TASK single point with a search for lower states in our DFT code (234 atoms): 209 s on 16 vCPUs (AMD EPYC).", "HSE06 relaxation in our DFT code (468 atoms): 43 s on one H200."]}